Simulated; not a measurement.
{"formula": "FeCo3", "space_group": "P4/mmm", "property": "surface energy and work function", "of": {"face": "(0 0 1)", "terminations": ["Co, with Co at 1.37 Å and Co at 2.80 Å beneath it as cut", "Co, with Co at 1.43 Å and Fe at 2.83 Å beneath it as cut"]}, "method": {"name": "r²SCAN on a slab", "program": "dft", "known_error": "In our r²SCAN tests on four faces of Fe and Ni, work functions were 0.25 to 1.0 eV too low, and Fe's mean surface energy matched measurement; other magnets' are untested."}, "notes": ["The slab was started in the crystal's magnetic order, and no other was tried at the face.", "The surface stress is rough: in our test on one face of a metal, it went from 0.8 to 1.9 N/m with the mesh and the thickness.", "The moments are sizes, for each element's outermost atoms, however deep those lie. Each is within a sphere whose radius is about 0.4 of its atom's shortest bond, so a change in that bond at the face changes the value by that alone.", "The cut breaks 75.6 Co–Co (2.42 to 2.80 Å) bonds per nm², for the two new faces together.", "The slab's two sides differ, so its energy and stress are their means, and any pair of numbers is in the order of the terminations.", "The slab is bare and stoichiometric. A learned potential (PET-OMat) chose its cut and starting positions, from which r²SCAN relaxed it, with its middle held. A reconstruction may have been missed, and no other thickness was tried.", "The remaining notes are on the crystal's structure and ground state.", "r²SCAN puts the magnetic metals Cr, Fe and Co too low in energy beside many of their compounds, so one that has been made can seem unstable, most of all where that element is among its competing phases.", "r²SCAN can give a metal moments that are too large, or that the real one lacks, and can choose the wrong order."], "structure": {"cell": {"a": 2.817, "c": 11.271}, "sites": [["Fe", "2g", 0, 0, 0.1269], ["Co", "1c", 0.5, 0.5, 0], ["Co", "1d", 0.5, 0.5, 0.5], ["Co", "2g", 0, 0, 0.3781], ["Co", "2h", 0.5, 0.5, 0.2515]], "relaxed_in": "r²SCAN", "starting_structure": "a calculated one from the Alexandria database", "slab": {"atoms": 8, "thickness_A": 11.3, "surface_cell": {"a": 2.82, "b": 2.82, "gamma": 90.0}}}, "values": {"mean_surface_energy_J_per_m2": 2.71, "work_function_eV": [3.93, 4.01], "mean_tensile_surface_stress_averaged_over_directions_N_per_m": 2.7, "outer_atoms_move_out_from_slab_middle_A": [{"Co": -0.09}, {"Co": -0.06}], "moment_within_spheres_of_topmost_atoms_μB": [{"Co": 2.09, "Fe": 3.03}, {"Co": 2.09, "Fe": 3.04}], "their_moment_within_spheres_in_the_crystal_μB": [{"Co": 2.08, "Fe": 3.02}, {"Co": 2.04, "Fe": 3.02}]}, "ground_state": {"method": "r²SCAN", "program": "dft", "energy_above_hull_meV_per_atom": 1, "magnetic_order": "ferromagnetic"}, "notes_on_the_results": {"notes": ["Another cut of this face gives 2.75 J/m², as the mean of its two sides."]}, "run_times": {"this_property": ["The learned potential PET-OMat, first guess at the structure, which DFT may not use (8 atoms): 12 s on 4 vCPUs (AMD EPYC).", "The learned potential PET-OMat, screening and relaxations of candidate slabs, 3 runs (at most 96 atoms): from 21 s (1 face) to 3.5 min (15 faces) on 16 vCPUs (Intel Xeon), summing to 4.3 min.", "r²SCAN relaxation in a fixed cell, 4 runs (spin-polarised, cell with vacuum): from 12 s (8 atoms, 169 k-points, 4 steps) to 6.4 min (48 atoms, 40 k-points, 8 steps) on 16 vCPUs (AMD EPYC), summing to 10 min.", "r²SCAN single point, 5 runs (spin-polarised): from 25 s (8 atoms, 2,400 k-points) to 3.1 min (48 atoms, 70 k-points, cell with vacuum) on 16 vCPUs (AMD EPYC), summing to 7.5 min.", "r²SCAN single point, 2 runs (8 atoms, 400 k-points, spin-polarised, cell with vacuum): 40 s each on 4 vCPUs (AMD EPYC).", "Together these used 5.9 vCPU-hours.", "These runs were for 4 cuts of its faces together."]}}